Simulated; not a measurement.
{"formula": "NbCoIr2", "space_group": "Cmcm", "property": "relaxed structure and formation energy", "method": {"name": "r²SCAN", "program": "dft", "known_error": "On magnetic metals in our tests, it missed measured formation enthalpies by 0.08 eV per atom and volumes by 2% on average. Its competing phases and elements may have used any of our builds. Put on one zero, their energies agreed within 0.13 meV per atom in nine of ten, but about one magnetic run in fifty ended in another state."}, "notes": ["A learned potential took the relaxation's first steps, and DFT finished it. No distortion of lower symmetry was looked for, except any that an order of spins or orbitals brings, so the crystal may be unstable against one.", "The values with spin–orbit coupling rest on a further run, with no atom moved and the spins started along c. All the others leave it out.", "The hull is built from a list of measured and predicted phases of these elements, in the same method. Most of those were relaxed by a learned potential and then loosely by DFT, which in a few left the potential's cell as it was.", "In our tests the cohesive energies of 22 transition metals missed by 0.4 eV per atom on average, and a compound carries its elements' errors in proportion.", "The states at the Fermi level are averaged over about 0.1 eV.", "The formation energy is relative to bcc Nb, ferromagnetic fcc Co (lower in r²SCAN than its usual form) and fcc Ir.", "Our list of phases has no other structure of this formula, so none was compared.", "r²SCAN puts the magnetic metals Cr, Fe and Co too low in energy beside many of their compounds, so one that has been made can seem unstable, most of all where that element is among its competing phases. In our tests, the formation energies of CoSb, Co₂P, Zr₂Co, HfCo₂, FeGe, FeSi and Cr₃Si lay about 0.1 to 0.2 eV per atom above measured ones, but those of Pt's alloys with Cr or Fe (CrPt₃, FePt, FePt₃ and Fe₃Pt) lay about as far below.", "r²SCAN can give a metal moments that are too large, or that the real one lacks, and can choose the wrong order."], "values": {"formation_energy_eV_per_atom": -0.484, "energy_above_hull_meV_per_atom": 7, "cohesive_energy_eV_per_atom": 6.84, "band_gap_eV": 0.0, "states_at_fermi_level_per_eV_per_atom": 0.5, "unenhanced_sommerfeld_coefficient_mJ_per_K2_per_mol_of_atoms": 1.18, "density_g_per_cm3": 15.83, "volume_Å3_per_atom": 14.06, "magnetic_order": "antiferromagnetic", "kind_of_order_is_decided_in_this_method": true, "net_moment_μB_per_formula_unit": 0.0, "formation_energy_with_spin_orbit_eV_per_atom": -0.483, "band_gap_with_spin_orbit_eV": 0.0, "states_at_fermi_level_with_spin_orbit_per_eV_per_atom": 0.51, "dimensions_of_bonding": 3, "is_polar": false, "nearest_neighbours_Å": {"Ir–Ir": 2.65, "Co–Ir": 2.66, "Nb–Ir": 2.67}, "neighbours": {"Nb": "8 Ir (2 at 2.67, 4 at 2.71 and 2 at 2.77 Å) and 4 Co (2 at 2.70 and 2 at 2.74 Å) [anticuboctahedron]", "Co": "8 Ir (4 at 2.66, 2 at 2.69 and 2 at 2.75 Å) and 4 Nb (2 at 2.70 and 2 at 2.74 Å) [anticuboctahedron]", "Ir": "4 Ir (1 at 2.65, 2 at 2.71 and 1 at 2.83 Å), 4 Co (2 at 2.66, 1 at 2.69 and 1 at 2.75 Å) and 4 Nb (1 at 2.67, 2 at 2.71 and 1 at 2.77 Å) [anticuboctahedron]"}, "shortest_distances_of_other_pairs_Å": {"Co–Co": 3.77, "Nb–Nb": 3.83}, "lowest_mixture_of_other_formulas": [{"formula": "NbIr3", "space_group": "P6_3/mmc", "share_of_atoms": 0.5, "formation_energy_eV_per_atom": -0.687, "structure_is_by_analogy": true}, {"formula": "NbIr", "space_group": "Cmcm", "share_of_atoms": 0.25, "formation_energy_eV_per_atom": -0.59}, {"formula": "Co", "share_of_atoms": 0.25}], "energy_above_that_mixture_meV_per_atom": 7}, "structure": {"cell": {"a": 5.484, "b": 9.396, "c": 4.367}, "sites": [["Nb", "4c", 0, 0.1677, 0.25], ["Co", "4c", 0, 0.6634, 0.25], ["Ir", "8g", 0.2416, 0.4145, 0.25]], "relaxed_in": "r²SCAN", "before_relaxation": {"source": "a calculated one from the Open Quantum Materials Database", "space_group": "Cmcm", "cell": {"a": 5.483, "b": 9.449, "c": 4.381}, "sites": [["Nb", "4c", 0, 0.1695, 0.25], ["Co", "4c", 0, 0.6618, 0.25], ["Ir", "8g", 0.2416, 0.4166, 0.25]]}}, "notes_on_the_results": {"notes": ["The NbIr₃ in the mixture lies 9 meV per atom below a measured form, which is in space group Pm-3m (COD 1538111)."]}, "run_times": {"relaxation_and_ground_state": ["The learned potential PET-OMat, first guess at the structure, which DFT may not use (8 atoms): 10 s on 4 vCPUs (AMD EPYC).", "r²SCAN single point, 7 runs (8 atoms): from 10 s (288 k-points, light settings) to 49 s (288 k-points, spin-polarised, light settings) on 4 vCPUs (Intel Xeon), summing to 3.5 min.", "r²SCAN single point, 9 runs (spin-polarised): from 6 s (16 atoms, 144 k-points, light settings) to 43 s (16 atoms, 392 k-points) on 16 vCPUs, summing to 2.6 min.", "r²SCAN relaxation, 5 runs (spin-polarised): from 13 s (8 atoms, 320 k-points, 5 steps) to 63 s (16 atoms, 180 k-points, 5 steps) on 16 vCPUs (Intel Xeon), summing to 3.0 min.", "r²SCAN single point with band energies (16 atoms, 392 k-points, bands at 192 k-points, spin-polarised): 54 s on 16 vCPUs (Intel Xeon).", "r²SCAN single point with density of states (16 atoms, 96 k-points, 768-point k-mesh for the density of states, spin-polarised): 29 s on 16 vCPUs (Intel Xeon).", "r²SCAN+SOC single point with density of states (16 atoms, 96 k-points, 768-point k-mesh for the density of states): 48 s on 16 vCPUs (AMD EPYC).", "Together these used 2.3 vCPU-hours."]}}